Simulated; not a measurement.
{"material": "NbSi₂ on InAlAs₂(001)", "family": "semiconductors under one contact", "design": {"semiconductor": "InAlAs2", "face": "(001)", "contact": "NbSi2"}, "name": "NbSi₂ on InAlAs₂(001)", "semiconductor": "InAlAs2", "semiconductor_face": "(001)", "contact": "NbSi2", "contact_structure": "CrSi₂ type", "contact_space_group": "P6_222", "spin": "none, so any magnetic order is left out", "terminating_element": null, "segregated_element": null, "method": "Periodic cells of alternating semiconductor and contact, each with two interfaces and its own orientation of the contact, which takes the strain. The learned potential PET-MAD chose each cell's endings and arrangement. Our DFT code then relaxed all but the semiconductor's middle in r²SCAN (PAW, 480 eV). A barrier joins r²SCAN's Fermi level to the bulk's HSE06 band edges through the electrostatic potential in that middle, with spin–orbit coupling in the valence edge. It and the interface energy are means of the cell's two interfaces. The interface energy is against the bulk semiconductor and the strained contact, whose strain energy is the learned potential's, at the chemical potentials given, which are in the middle of any range that is left free, and against the pure element for any added atoms. That with no reservoir has each cell at the potentials that favour it least, of those that the two crystals allow with the difference between the two mixed elements held as given. A relaxation has settled once its forces are under 0.12 eV/Å and the next step promises under 0.03 eV, or once they are under 0.35 eV/Å and two steps have gained under 0.03 eV.", "check_against_measurements": {"summary": "The calculated electron barriers were compared with 84 published values, for cleanly laid metals and a few silicides on 16 semiconductors, and their difference between two semiconductors under one contact was 0.42 eV off (root mean square), or 0.38 eV without two partly finished cases. Diamond, SiC, GaN and ZnO were then set aside, as their barriers had been 0.6 to 1.2 eV off in separate checks of changing the contact, and on the other eleven it was 0.30 eV off, against 0.58 eV for predicting none, with barriers that were 0.16 eV too low on average, and nearly 0.4 eV on ZnS, ZnTe and CdTe. The difference between two contacts on one III–V crystal was worse than predicting none, and so was that between two nitrides or other such compounds on Si or Ge. On Ge, counting a later comparison, six of the seven contacts that were calculated under 0.35 eV measure 0.49 to 0.60. The ordered alloys, InAs, GaSb, AlSb, AlP, BP, BAs, BeTe, CdSe, the polar faces of CdS, compound contacts on any of these but Si and Ge, hole barriers, interface energies and the effect of changing the face are unchecked.", "properties": {"electron barrier": {"bar": "missed, with an error in a change of 0.42 eV, against a bar of 0.40 and 1.50 for predicting no change, once two partly finished cases are counted", "least_change_taken_as_resolved": "0.45 eV"}}, "failed": {"a barrier's change between two contacts on one III–V crystal": "an error in a change of 0.22 eV, against a bar of 0.40 and 0.17 for predicting no change", "a barrier's change between two nitrides or other such compounds on Si or Ge": "an error in a change of 0.36 eV, against a bar of 0.40 and 0.26 for predicting no change"}}, "notes": ["with one cell, the barrier is that of the arrangement found, and another search could give a different one", "arsenic's chemical potential is against its layers as r²SCAN relaxed them, which lie much further apart than in grey arsenic", "every interface is clean and at 0 K; the search lets the outer 3 to 4 Å of each crystal mix, which for a reactive metal can take up most or all of the contact, as that may be only 11 Å thick", "the search is short and can miss the lowest arrangement, and the barriers have no image lowering or band bending", "the k-mesh is shifted to leave out the zone's centre, so states at a band's very edge aren't sampled; a negative barrier means that the Fermi level lies in the band, and its size is rough", "VASP supplied the band edges' small steps from the k-mesh to the true extrema, and the spin–orbit shift", "the two mixed elements' chemical potentials differ as the energies of formation of InAs and AlAs do, or as nearly as the contact allows", "InAlAs₂ is an ordered crystal, which stands for the alloy with equal parts"], "caution": "Some of these results are doubtful; see the notes after them.", "electron_barrier_eV": 0.53, "hole_barrier_eV": 0.83, "hse06_band_gap_eV": 1.36, "interface_energy_J_per_m2": 1.44, "interface_energy_with_no_reservoir_J_per_m2": 1.68, "values_are": "means over the cells", "cells_without_a_result": 0, "barrier_standard_error_eV": 0.14, "barrier_standard_error_is": "from the 0.14 eV by which such a contact's cells usually scatter", "chemical_potentials_against_the_elements_eV": {"In": -0.37, "Al": -0.85, "As": -0.37, "Nb": -0.8, "Si": -0.4}, "cells": [{"contact_face": "(0001)", "contact_strains_percent": [4.0, 0.1], "area_angstrom2": 103.6, "formula": "Al24As54In24Nb41Si80", "electron_barrier_eV": 0.53, "hole_barrier_eV": 0.83, "interface_energy_J_per_m2": 1.44, "rough_electron_barriers_at_the_semiconductors_upper_and_lower_faces_from_the_field_in_its_middle_eV": [0.47, 0.6], "k_mesh": [4, 2, 1], "largest_force_eV_per_angstrom": 0.153, "relaxation_settled": true, "thickest_mixed_layer_angstrom": 0.7, "contact_atoms": 121, "contact_atoms_over_3.6_angstrom_from_the_semiconductors": 90, "structure_from_the_learned_potential": {"lattice_angstrom": [[-8.311, 0.0, 0.0], [-4.156, -12.467, 0.0], [4.165, 4.964, 42.603]], "species": ["Nb", "Si", "Nb", "Si", "Nb", "Nb", "Nb", "Si", "Si", "Si", "Si", "Si", "Si", "Si", "Si", "Si", "Si", "Si", "Si", "Si", "Si", "Si", "Si", "Nb", "Nb", "Si", "Si", "Nb", "Nb", "Nb", "As", "As", "As", "As", "As", "In", "In", "In", "In", "In", "As", "As", "As", "As", "As", "As", "In", "Al", "Al", "Al", "Al", "Al", "Al", "As", "As", "As", "As", "As", "As", "In", "In", "In", "In", "In", "In", "As", "As", "As", "As", "As", "As", "Al", "Al", "Al", "Al", "Al", "Al", "As", "As", "As", "As", "As", "As", "In", "In", "In", "In", "In", "In", "As", "As", "As", "As", "As", "As", "Al", "Al", "Al", "Al", "Al", "Al", "As", "As", "As", "As", "As", "As", "In", "In", "In", "In", "In", "In", "As", "As", "As", "As", "As", "As", "Al", "Al", "Al", "Al", "Al", "Al", "As", "As", "As", "As", "As", "Nb", "As", "As", "Nb", "Nb", "Si", "Si", "Si", "Si", "Nb", "Nb", "Si", "Si", "Nb", "Si", "Si", "Si", "Si", "Si", "Si", "Si", "Si", "Si", "Si", "Nb", "Nb", "Nb", "Si", "Si", "Nb", "Nb", "Si", "Si", "Si", "Si", "Si", "Si", "Si", "Nb", "Nb", "Nb", "Nb", "Nb", "Si", "Si", "Si", "Si", "Si", "Nb", "Nb", "Nb", "Nb", "Nb", "Si", "Si", "Si", "Si", "Si", "Si", "Si", "Si", "Si", "Si", "Si", "Si", "Si", "Si", "Si", "Si", "Si", "Si", "Si", "Si", "Nb", "Nb", "Nb", "Nb", "Nb", "Si", "Si", "Si", "Si", "Si", "Nb", "Nb", "Nb", "Nb", "Nb", "Si", "Si", "Si", "Si", "Si"], "cartesian_positions_angstrom": [[-6.24, -0.792, -15.4], [-7.6, -8.392, -15.386], [-2.087, -3.348, -15.4], [-4.883, -8.211, -15.386], [-10.398, -8.304, -15.366], [-6.235, -10.81, -15.353], [-6.247, -5.796, -15.353], [-9.013, -10.722, -15.333], [-11.78, -10.879, -15.33], [-3.47, -0.878, -15.354], [-4.853, -3.26, -15.352], [-7.65, -3.417, -15.348], [-0.671, -0.72, -15.345], [-3.466, -5.883, -15.335], [-9.009, -5.724, -15.326], [-4.792, -10.496, -13.213], [-4.849, -1.04, -13.266], [-7.666, -10.545, -13.209], [-3.47, -3.112, -13.261], [-7.616, -1.05, -13.251], [-9.013, -3.088, -13.255], [-4.816, -6.065, -13.213], [-7.682, -6.108, -13.208], [-10.392, -10.679, -13.132], [-6.238, -3.255, -13.159], [-8.922, -8.321, -13.182], [-3.561, -8.285, -13.189], [-2.084, -0.884, -13.16], [-6.241, -8.305, -13.06], [-2.09, -5.928, -13.125], [-8.289, -4.524, -11.57], [-4.196, -12.082, -11.571], [-4.186, -4.519, -11.546], [-8.303, -12.096, -11.551], [-10.399, -8.317, -11.335], [-6.236, -9.791, -10.412], [-6.22, -6.818, -10.408], [-6.234, -2.28, -10.416], [-2.085, -1.868, -10.418], [-10.387, -6.041, -9.954], [-8.313, -2.071, -8.718], [-4.156, -2.073, -8.711], [-8.167, -6.257, -8.585], [-4.284, -6.262, -8.572], [-8.163, -10.344, -8.568], [-4.292, -10.354, -8.579], [-10.379, -10.586, -9.932], [-8.306, -8.297, -7.196], [-8.279, -4.116, -7.293], [-4.154, -8.308, -7.197], [-4.182, -4.118, -7.288], [-4.123, -0.027, -7.287], [-0.03, -0.029, -7.291], [-10.386, -8.31, -5.886], [-2.074, -4.164, -5.952], [-6.23, -8.31, -5.868], [-6.232, -4.137, -5.906], [-10.388, -12.456, -5.953], [-6.232, -12.486, -5.903], [-10.389, -10.389, -4.298], [-2.078, -6.233, -4.298], [-6.233, -10.389, -4.298], [-6.233, -6.233, -4.298], [-6.233, -2.078, -4.298], [-2.078, -2.078, -4.298], [-8.311, -10.389, -2.695], [-8.311, -6.233, -2.695], [-4.156, -10.389, -2.695], [-4.156, -6.233, -2.695], [-4.156, -2.078, -2.695], [-8.311, -2.078, -2.695], [-8.311, -8.311, -1.348], [-8.311, -4.156, -1.348], [-4.156, -8.311, -1.348], [-4.156, -4.156, -1.348], [-4.156, 0.0, -1.348], [0.0, 0.0, -1.348], [-10.389, -8.311, 0.0], [-2.078, -4.156, 0.0], [-6.233, -8.311, 0.0], [-6.233, -4.156, 0.0], [-10.389, -12.467, 0.0], [-6.233, -12.467, 0.0], [-10.389, -10.389, 1.603], [-2.078, -6.233, 1.603], [-6.233, -10.389, 1.603], [-6.233, -6.233, 1.603], [-6.233, -2.078, 1.603], [-2.078, -2.078, 1.603], [-8.311, -10.389, 3.206], [-8.311, -6.233, 3.206], [-4.156, -10.389, 3.206], [-4.156, -6.233, 3.206], [-4.156, -2.078, 3.206], [-8.311, -2.078, 3.206], [-8.311, -8.311, 4.554], [-8.311, -4.156, 4.554], [-4.156, -8.311, 4.554], [-4.156, -4.156, 4.554], [-4.156, 0.0, 4.554], [0.0, 0.0, 4.554], [-10.39, -8.316, 5.886], [-2.076, -4.137, 5.912], [-6.234, -8.317, 5.905], [-6.234, -4.196, 5.921], [-10.392, -12.498, 5.91], [-6.234, -12.438, 5.921], [-10.342, -10.399, 7.469], [-2.13, -6.235, 7.474], [-6.23, -2.119, 7.512], [-2.091, -2.047, 7.513], [-6.311, -10.363, 7.544], [-6.162, -6.271, 7.546], [-4.133, -10.237, 9.018], [-8.336, -6.407, 9.023], [-4.161, -2.09, 9.102], [-8.316, -2.088, 9.159], [-8.37, -10.46, 9.201], [-4.102, -6.188, 9.206], [-4.145, -12.255, 10.341], [-8.327, -4.39, 10.345], [-8.359, -8.38, 10.545], [-4.107, -8.272, 10.547], [-4.218, -0.116, 10.565], [-4.102, -4.065, 10.565], [-1.956, -0.11, 11.717], [-6.362, -4.067, 11.722], [-6.234, -8.334, 11.746], [-10.574, -12.31, 11.905], [-1.902, -4.323, 11.908], [-8.314, -2.084, 12.075], [-10.389, -8.33, 12.17], [-4.159, -2.078, 12.805], [-2.082, -5.912, 14.13], [-10.384, -10.716, 14.129], [-7.595, -0.769, 14.154], [-9.028, -3.396, 14.156], [-7.631, -10.683, 14.204], [-4.84, -5.94, 14.206], [-6.271, -3.415, 14.207], [-2.04, -0.747, 14.208], [-7.668, -5.831, 14.213], [-4.796, -10.797, 14.215], [-6.234, -8.311, 14.246], [-8.888, -8.302, 14.255], [-3.581, -8.315, 14.259], [-3.586, -3.745, 14.347], [-4.723, -0.412, 14.349], [-8.99, -5.908, 16.346], [-11.787, -10.724, 16.346], [-8.985, -10.834, 16.362], [-3.482, -5.794, 16.364], [-0.644, -0.897, 16.363], [-7.667, -3.269, 16.363], [-2.082, -3.333, 16.386], [-6.232, -0.831, 16.385], [-10.389, -8.314, 16.404], [-4.879, -3.375, 16.406], [-3.434, -0.789, 16.408], [-6.225, -10.799, 16.427], [-6.242, -5.83, 16.429], [-4.836, -8.387, 16.442], [-7.632, -8.246, 16.442], [-11.14, -9.569, 18.556], [-6.988, -7.07, 18.578], [-2.834, -4.581, 18.546], [-6.988, -2.093, 18.544], [-6.983, -12.051, 18.57], [-8.319, -9.573, 18.573], [-4.15, -7.066, 18.573], [-8.325, -4.579, 18.547], [-4.157, -2.087, 18.555], [-4.144, -12.06, 18.547], [-5.477, -9.567, 18.581], [-9.636, -7.067, 18.56], [-5.482, -4.585, 18.574], [-1.321, -2.078, 18.546], [-9.632, -12.056, 18.548], [-10.389, -10.817, 20.721], [-6.234, -8.319, 20.728], [-2.079, -5.823, 20.723], [-6.236, -3.332, 20.721], [-2.077, -0.841, 20.719], [-7.648, -10.886, 20.737], [-3.489, -8.394, 20.733], [-7.652, -5.886, 20.73], [-3.49, -3.402, 20.729], [-7.646, -0.912, 20.721], [-8.976, -8.244, 20.734], [-4.818, -5.754, 20.738], [-8.975, -3.261, 20.727], [-4.82, -0.77, 20.727], [-4.812, -10.751, 20.731], [-7.652, -8.258, 22.909], [-3.496, -5.764, 22.908], [-7.653, -3.269, 22.91], [-3.495, -0.779, 22.905], [-11.805, -10.753, 22.91], [-8.972, -10.882, 22.909], [-4.812, -8.389, 22.912], [-8.972, -5.894, 22.909], [-4.814, -3.402, 22.911], [-0.656, -0.909, 22.904], [-6.232, -10.816, 22.917], [-10.388, -8.322, 22.919], [-6.234, -5.824, 22.918], [-2.078, -3.333, 22.922], [-6.234, -0.847, 22.915], [-11.137, -9.57, 25.068], [-6.992, -7.069, 25.059], [-2.821, -4.599, 25.07], [-6.987, -2.096, 25.073], [-6.986, -12.072, 25.066], [-8.31, -9.573, 25.092], [-4.154, -7.075, 25.094], [-8.31, -4.59, 25.092], [-4.157, -2.088, 25.091], [-4.155, -12.071, 25.094], [-5.48, -9.574, 25.07], [-9.631, -7.071, 25.071], [-5.476, -4.58, 25.077], [-1.329, -2.074, 25.072], [-9.625, -12.075, 25.061]]}, "structure_relaxed_in_r2scan": {"lattice_angstrom": [[-8.311, 0.0, 0.0], [-4.156, -12.467, 0.0], [4.165, 4.97, 42.609]], "species": ["Nb", "Si", "Nb", "Si", "Nb", "Nb", "Nb", "Si", "Si", "Si", "Si", "Si", "Si", "Si", "Si", "Si", "Si", "Si", "Si", "Si", "Si", "Si", "Si", "Nb", "Nb", "Si", "Si", "Nb", "Nb", "Nb", "As", "As", "As", "As", "As", "In", "In", "In", "In", "In", "As", "As", "As", "As", "As", "As", "In", "Al", "Al", "Al", "Al", "Al", "Al", "As", "As", "As", "As", "As", "As", "In", "In", "In", "In", "In", "In", "As", "As", "As", "As", "As", "As", "Al", "Al", "Al", "Al", "Al", "Al", "As", "As", "As", "As", "As", "As", "In", "In", "In", "In", "In", "In", "As", "As", "As", "As", "As", "As", "Al", "Al", "Al", "Al", "Al", "Al", "As", "As", "As", "As", "As", "As", "In", "In", "In", "In", "In", "In", "As", "As", "As", "As", "As", "As", "Al", "Al", "Al", "Al", "Al", "Al", "As", "As", "As", "As", "As", "Nb", "As", "As", "Nb", "Nb", "Si", "Si", "Si", "Si", "Nb", "Nb", "Si", "Si", "Nb", "Si", "Si", "Si", "Si", "Si", "Si", "Si", "Si", "Si", "Si", "Nb", "Nb", "Nb", "Si", "Si", "Nb", "Nb", "Si", "Si", "Si", "Si", "Si", "Si", "Si", "Nb", "Nb", "Nb", "Nb", "Nb", "Si", "Si", "Si", "Si", "Si", "Nb", "Nb", "Nb", "Nb", "Nb", "Si", "Si", "Si", "Si", "Si", "Si", "Si", "Si", "Si", "Si", "Si", "Si", "Si", "Si", "Si", "Si", "Si", "Si", "Si", "Si", "Nb", "Nb", "Nb", "Nb", "Nb", "Si", "Si", "Si", "Si", "Si", "Nb", "Nb", "Nb", "Nb", "Nb", "Si", "Si", "Si", "Si", "Si"], "cartesian_positions_angstrom": [[-6.229, -0.794, -15.389], [-7.62, -8.396, -15.375], [-2.09, -3.344, -15.385], [-4.856, -8.208, -15.375], [-10.394, -8.304, -15.365], [-6.24, -10.804, -15.329], [-6.234, -5.799, -15.326], [-9.009, -10.731, -15.348], [-11.789, -10.899, -15.347], [-3.468, -0.865, -15.347], [-4.851, -3.272, -15.346], [-7.665, -3.446, -15.344], [-0.656, -0.693, -15.344], [-3.465, -5.875, -15.341], [-8.997, -5.704, -15.339], [-4.756, -10.461, -13.219], [-4.839, -1.051, -13.258], [-7.714, -10.513, -13.219], [-3.478, -3.083, -13.254], [-7.62, -1.074, -13.248], [-9.008, -3.057, -13.245], [-4.762, -6.089, -13.212], [-7.717, -6.142, -13.209], [-10.4, -10.703, -13.196], [-6.244, -3.261, -13.191], [-8.937, -8.304, -13.198], [-3.539, -8.296, -13.198], [-2.075, -0.868, -13.189], [-6.238, -8.304, -13.104], [-2.074, -5.904, -13.176], [-8.293, -4.54, -11.57], [-4.152, -12.05, -11.573], [-4.173, -4.525, -11.539], [-8.34, -12.064, -11.54], [-10.395, -8.364, -11.335], [-6.257, -9.814, -10.488], [-6.211, -6.802, -10.466], [-6.23, -2.258, -10.446], [-2.086, -1.877, -10.448], [-10.384, -6.088, -9.955], [-8.315, -2.078, -8.724], [-4.155, -2.078, -8.715], [-8.146, -6.263, -8.588], [-4.302, -6.271, -8.575], [-8.134, -10.357, -8.557], [-4.349, -10.366, -8.571], [-10.393, -10.562, -9.857], [-8.304, -8.3, -7.198], [-8.28, -4.126, -7.297], [-4.158, -8.314, -7.198], [-4.183, -4.128, -7.291], [-4.125, -0.037, -7.283], [-0.036, -0.039, -7.288], [-10.387, -8.312, -5.88], [-2.074, -4.165, -5.945], [-6.231, -8.31, -5.855], [-6.233, -4.135, -5.898], [-10.392, -12.457, -5.944], [-6.234, -12.489, -5.891], [-10.389, -10.389, -4.298], [-2.078, -6.233, -4.298], [-6.233, -10.389, -4.298], [-6.233, -6.233, -4.298], [-6.233, -2.078, -4.298], [-2.078, -2.078, -4.298], [-8.311, -10.389, -2.695], [-8.311, -6.233, -2.695], [-4.156, -10.389, -2.695], [-4.156, -6.233, -2.695], [-4.156, -2.078, -2.695], [-8.311, -2.078, -2.695], [-8.311, -8.311, -1.348], [-8.311, -4.156, -1.348], [-4.156, -8.311, -1.348], [-4.156, -4.156, -1.348], [-4.156, 0.0, -1.348], [0.0, 0.0, -1.348], [-10.389, -8.311, 0.0], [-2.078, -4.156, 0.0], [-6.233, -8.311, 0.0], [-6.233, -4.156, 0.0], [-10.389, -12.467, 0.0], [-6.233, -12.467, 0.0], [-10.389, -10.389, 1.603], [-2.078, -6.233, 1.603], [-6.233, -10.389, 1.603], [-6.233, -6.233, 1.603], [-6.233, -2.078, 1.603], [-2.078, -2.078, 1.603], [-8.311, -10.389, 3.206], [-8.311, -6.233, 3.206], [-4.156, -10.389, 3.206], [-4.156, -6.233, 3.206], [-4.156, -2.078, 3.206], [-8.311, -2.078, 3.206], [-8.311, -8.311, 4.554], [-8.311, -4.156, 4.554], [-4.156, -8.311, 4.554], [-4.156, -4.156, 4.554], [-4.156, 0.0, 4.554], [0.0, 0.0, 4.554], [-10.389, -8.314, 5.883], [-2.072, -4.13, 5.909], [-6.234, -8.313, 5.906], [-6.236, -4.188, 5.922], [-10.394, -12.496, 5.909], [-6.231, -12.44, 5.923], [-10.343, -10.396, 7.47], [-2.122, -6.232, 7.47], [-6.239, -2.113, 7.522], [-2.071, -2.048, 7.523], [-6.312, -10.361, 7.547], [-6.154, -6.266, 7.547], [-4.133, -10.206, 9.01], [-8.332, -6.426, 9.01], [-4.155, -2.084, 9.074], [-8.31, -2.083, 9.173], [-8.375, -10.488, 9.203], [-4.089, -6.144, 9.203], [-4.174, -12.229, 10.324], [-8.29, -4.405, 10.325], [-8.339, -8.402, 10.527], [-4.123, -8.231, 10.528], [-4.211, -0.146, 10.579], [-4.097, -4.021, 10.58], [-1.961, -0.068, 11.718], [-6.347, -4.104, 11.719], [-6.231, -8.317, 11.756], [-10.593, -12.327, 11.87], [-1.87, -4.306, 11.872], [-8.308, -2.084, 12.098], [-10.386, -8.318, 12.164], [-4.154, -2.083, 12.797], [-2.08, -5.879, 14.12], [-10.379, -10.754, 14.117], [-7.565, -0.773, 14.14], [-9.048, -3.395, 14.141], [-7.688, -10.7, 14.222], [-4.768, -5.936, 14.222], [-6.299, -3.42, 14.235], [-2.004, -0.749, 14.235], [-7.751, -5.754, 14.218], [-4.708, -10.883, 14.218], [-6.229, -8.319, 14.252], [-8.88, -8.335, 14.238], [-3.579, -8.298, 14.237], [-3.592, -3.712, 14.352], [-4.71, -0.454, 14.352], [-9.007, -5.927, 16.359], [-11.762, -10.708, 16.358], [-8.99, -10.837, 16.368], [-3.469, -5.8, 16.369], [-0.634, -0.919, 16.372], [-7.668, -3.251, 16.374], [-2.084, -3.323, 16.396], [-6.218, -0.846, 16.395], [-10.385, -8.318, 16.376], [-4.888, -3.367, 16.397], [-3.415, -0.801, 16.397], [-6.209, -10.823, 16.375], [-6.249, -5.812, 16.374], [-4.83, -8.422, 16.421], [-7.628, -8.216, 16.42], [-11.144, -9.562, 18.558], [-6.993, -7.056, 18.563], [-2.846, -4.591, 18.544], [-6.995, -2.092, 18.552], [-6.987, -12.046, 18.553], [-8.305, -9.561, 18.559], [-4.151, -7.076, 18.56], [-8.318, -4.581, 18.54], [-4.151, -2.086, 18.543], [-4.14, -12.055, 18.54], [-5.465, -9.582, 18.564], [-9.624, -7.077, 18.557], [-5.47, -4.591, 18.552], [-1.307, -2.075, 18.553], [-9.612, -12.047, 18.544], [-10.38, -10.814, 20.723], [-6.229, -8.319, 20.723], [-2.076, -5.825, 20.724], [-6.229, -3.335, 20.721], [-2.073, -0.834, 20.724], [-7.645, -10.883, 20.728], [-3.489, -8.396, 20.726], [-7.65, -5.892, 20.727], [-3.492, -3.403, 20.726], [-7.648, -0.914, 20.717], [-8.967, -8.243, 20.725], [-4.813, -5.752, 20.727], [-8.964, -3.257, 20.722], [-4.811, -0.769, 20.723], [-4.806, -10.744, 20.728], [-7.648, -8.252, 22.916], [-3.49, -5.756, 22.913], [-7.647, -3.256, 22.916], [-3.491, -0.768, 22.914], [-11.798, -10.743, 22.916], [-8.965, -10.878, 22.915], [-4.813, -8.394, 22.917], [-8.967, -5.897, 22.915], [-4.812, -3.408, 22.915], [-0.655, -0.909, 22.915], [-6.225, -10.816, 22.915], [-10.385, -8.318, 22.913], [-6.228, -5.827, 22.915], [-2.073, -3.331, 22.918], [-6.232, -0.836, 22.911], [-11.148, -9.553, 25.087], [-6.999, -7.072, 25.064], [-2.826, -4.589, 25.087], [-6.988, -2.089, 25.081], [-6.987, -12.07, 25.081], [-8.307, -9.566, 25.094], [-4.156, -7.072, 25.091], [-8.303, -4.578, 25.087], [-4.154, -2.086, 25.086], [-4.144, -12.061, 25.095], [-5.465, -9.578, 25.086], [-9.623, -7.063, 25.08], [-5.469, -4.574, 25.08], [-1.32, -2.076, 25.088], [-9.613, -12.063, 25.067]]}}], "notes_on_the_results": {"notes": ["in cell 1 the two interfaces together are rich in the semiconductor's anions, as the search could choose among a face's endings and add atoms; a real contact with fewer to draw on could have another barrier", "the search could add or remove atoms at the chemical potentials given, as if from a reservoir, and the interface energy includes what that gained; had the two crystals been their only source, with pure elements left over or the alloy's proportions shifted, the same cells would give 1.68 J/m², or less if those elements reacted in turn", "along (001) this ordered alloy is a stack of pure planes, and the search tried only three of each face's four endings, so which parent compound's layer meets the contact, and a surplus of up to a plane, may come from that limit or from only a slight preference"]}, "run_times": ["structure search with the learned potential PET-MAD (223 atoms): 748 s on 16 vCPUs (Intel Xeon).", "r²SCAN relaxation in our DFT code (223 atoms): 314 s on 60 vCPUs (Intel Xeon).", "r²SCAN single point in our DFT code (223 atoms): 724 s on 60 vCPUs (Intel Xeon)."]}